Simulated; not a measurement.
{"formula": "Sc2Si2O7", "space_group": "C2/m", "property": "vacancy", "of": {"defect": "O vacancy", "site": ["O", "2c", 0, 0, 0.5], "charge": 0}, "method": {"name": "r²SCAN supercell, relaxed in a fixed cell", "program": "dft", "known_error": "In 25 pure metals the vacancy's energy was 0.3 eV from the measured one on average and up to 1.1 eV off, and O's in twelve oxides 0.8 eV and up to 1.9; no alloy or metallic compound was checked, and of magnetic compounds only two oxides, whose O vacancies were 0.3 and 0.9 eV too high."}, "notes": ["It is in a supercell of 88 atoms that repeats every 10.2 Å.", "In the compound the chemical potential of O is at most its element's, and wherever it is lower, the vacancy costs less by as much.", "Only the neutral defect was calculated, though in a crystal with a gap a charged one may cost less.", "An element's sites are numbered in the order in which the structure lists them.", "The remaining notes are on the crystal's structure and ground state.", "The gap in r²SCAN is typically 20 to 30% too narrow, by our tests."], "values": {"formation_energy_with_its_atom_put_in_its_element_eV": 5.58, "the_same_with_no_atom_moved_eV": 6.67, "element_as": "O₂ molecules", "change_of_net_moment_muB": 0.0}, "structure": {"cell": {"a": 6.514, "b": 8.499, "c": 4.688, "beta": 102.8}, "sites": [["Sc", "4g", 0, 0.3097, 0], ["Si", "4i", 0.224, 0, 0.408], ["O", "2c", 0, 0, 0.5], ["O", "4i", 0.3939, 0, 0.7205], ["O", "8j", 0.236, 0.1576, 0.2132]], "relaxed_in": "r²SCAN", "starting_structure": "a measured one from the Crystallography Open Database"}, "ground_state": {"method": "r²SCAN", "program": "dft", "energy_above_hull_meV_per_atom": 0, "magnetic_order": "none"}, "notes_on_the_results": {"notes": ["Of the sites that DFT relaxed, the cheapest is O1.", "Relaxing moves the nearest atoms: 2 Si by 0.34 Å inwards on average. The distances that shorten by 0.4 Å or more, to under 3.6 Å, are 1 Si–Si from 3.22 to 2.53 Å, 2 O–Si from 3.94 to 3.41 Å and 4 O–Si from 4.03 to 3.53 Å.", "The crystal's gap in r²SCAN is 4.95 eV, and the vacancy leaves 2.0 electrons in it, about 0.9 eV above the valence band.", "A learned potential (PET-OMat) gave DFT its first guesses, and found no other low minimum by pushing the atoms around this vacancy. From the undistorted crystal, DFT reached the same energy. Also relaxed: O2, 0.75 eV higher (its largest move is Si's 0.24 Å and its highest filled level lies about 1.9 eV above the valence band). A further site was relaxed only with that potential, which puts O3 higher, though it can misrank them."]}, "run_times": {"this_property": ["The learned potential PET-OMat, relaxations of a supercell with a vacancy (87 atoms, 3 defect positions): 99 s on 16 vCPUs (AMD EPYC).", "r²SCAN relaxation in a fixed cell, 4 runs (9 k-points): from 39 s (88 atoms, 4 steps) to 4.0 min (87 atoms, 8 steps) on 16 vCPUs (AMD EPYC), summing to 8.8 min.", "r²SCAN single point, 9 runs (87 atoms): from 16 s (9 k-points) to 2.4 min (9 k-points, spin-polarised) on 16 vCPUs, summing to 8.7 min.", "r²SCAN single point, 2 runs (11 atoms): 2 s (72 k-points) and 4 s (128 k-points) on 4 vCPUs (AMD EPYC).", "Together these used 5.1 vCPU-hours.", "Its runs, timed or not, include those on the perfect crystal, but not any shared ones behind its element's energy."]}}